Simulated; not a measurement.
{"formula": "Y4RuAl", "space_group": "C2/c", "property": "electric field gradients and quadrupole couplings", "method": {"name": "r²SCAN", "program": "dft", "known_error": "In our tests on 74 crystals, none a known magnet or with a U, 83 quadrupole couplings lay typically 10% from the measured ones, but small ones can be far off, and in four salts with nearly degenerate d orbitals Fe's Mössbauer splittings were mostly 1.6 to 3 times too large."}, "notes": ["The gradients are for atoms at rest. Vzz is the tensor's principal value of largest size. A coupling is the size of eQVzz/h, for the isotope's tabulated quadrupole moment Q (Stone, IAEA, INDC(NDS)-0833, 2021). A site's number counts its element's sites in the structure's order.", "The gradients are those of the magnetic state, whose order, uneven filling of the orbitals or slight distortion can give a site a gradient or an asymmetry that the structure's symmetry forbids. Where it makes a site's atoms differ, the largest is given. An NQR line leaves out the hyperfine field of that order, which would split it."], "caution": "Some of these results are doubtful; see the notes after them.", "values": {"sites": {"Y1": {"Vzz_1e21_V_per_m2": -4.83, "asymmetry": 0.63}, "Y2": {"Vzz_1e21_V_per_m2": -4.15, "asymmetry": 0.89}, "Ru": {"Vzz_1e21_V_per_m2": -13.9, "asymmetry": 0.23, "isotope": "101Ru", "quadrupole_coupling_size_MHz": 154, "highest_NQR_line_MHz": 45.9}, "Al": {"Vzz_1e21_V_per_m2": 2.33, "asymmetry": 0.32, "Vzz_axis": "at 65° to its shortest bond (to Y)", "isotope": "27Al", "quadrupole_coupling_size_MHz": 8.27, "highest_NQR_line_MHz": 2.43}}}, "structure": {"cell": {"a": 8.908, "b": 13.271, "c": 6.167, "beta": 117.23}, "sites": [["Y", "8f", 0.1157, 0.174, 0.0774], ["Y", "8f", 0.2155, 0.4318, 0.3228], ["Ru", "4e", 0, 0.0007, 0.25], ["Al", "4e", 0, 0.6294, 0.25]], "relaxed_in": "r²SCAN", "starting_structure": "a calculated one from the Alexandria database"}, "ground_state": {"method": "r²SCAN", "program": "dft", "energy_above_hull_meV_per_atom": 60, "magnetic_order": "ferromagnetic", "kind_of_order_is_decided_in_this_method": false}, "notes_on_the_results": {"notes": ["By Löwdin's projections, Al's p orbital along the axis of Vzz holds 0.86 electrons, and the two across it 0.93 each on average. These counts move charge from anions to cations, so they compare only between sites with like neighbours, and to about 0.03 electron. In our tests an imbalance of under 0.2 electron followed the gradient poorly.", "At Y1, Y2 and Ru, a coarser mesh of k-points may change the gradient by up to a quarter, or by 0.04 × 10²¹ V/m² where it is small.", "Where the asymmetry is near 1, Vzz's sign and axis say little.", "The remaining notes are on the crystal's structure and ground state.", "The magnetic order is undecided, since a rougher run with opposed spins, which are slight within the atomic spheres, ended near or below parallel spins and wasn't followed up. DFT often gives a metal weak moments that the real one lacks, so this one's may not be real."]}, "run_times": {"this_property": ["r²SCAN single point with electric field gradients, 2 runs (12 atoms, spin-polarised): 54 s (288 k-points) and 4.1 min (640 k-points) on 16 vCPUs.", "r²SCAN single point (12 atoms, 288 k-points, spin-polarised): 2.1 min on 16 vCPUs (Intel Xeon).", "Together these used 1.9 vCPU-hours."]}}